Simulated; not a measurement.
{"formula": "Sb2Se2S", "space_group": "R-3m", "property": "surface energy and band edges", "of": {"face": "(0 1 -1 11)", "termination": "Se, with Sb at 0.56 Å beneath it as cut"}, "method": {"name": "r²SCAN+rVV10 on a slab", "program": "dft"}, "notes": ["The cut isn't flat, but goes round some atoms.", "The cut breaks 3.2 Sb–S (2.90 Å) and 3.2 Sb–Se (2.78 Å) bonds per nm², for the two new faces together.", "The slab is bare and stoichiometric. A learned potential (PET-OMat) chose its cut and starting positions, from which r²SCAN+rVV10 relaxed it.", "The values leave out spin–orbit coupling.", "The remaining notes are on the crystal's structure and ground state.", "With spin–orbit coupling a gap in r²SCAN+rVV10 is usually too narrow, so it needn't be nearer the real one than the gap without."], "caution": "Some of these results are doubtful; see the notes after them.", "structure": {"cell": {"a": 3.984, "c": 28.56}, "sites": [["Sb", "6c", 0, 0, 0.395], ["Se", "6c", 0, 0, 0.2169], ["S", "3a", 0, 0, 0]], "relaxed_in": "r²SCAN+rVV10", "starting_structure": "a calculated one from the Alexandria database", "slab": {"atoms": 30, "thickness_A": 12.4, "surface_cell": {"a": 3.98, "b": 15.96, "gamma": 82.8}}}, "values": {"surface_energy_J_per_m2": null, "ionisation_energy_eV": null, "electron_affinity_eV": null}, "ground_state": {"method": "r²SCAN+rVV10", "program": "dft", "energy_above_hull_meV_per_atom": 24, "magnetic_order": "none"}, "notes_on_the_results": {"notes": ["More than 3.5 Å below the face, neighbouring atoms move 1.2 Å against each other as the slab relaxes, so it may no longer be a piece of this crystal. So its figures are unreliable, and none is given as a value.", "The remaining notes are on the crystal's structure and ground state.", "Learned potentials relaxed some other structures of this formula and put them higher, and DFT didn't calculate them, so one may still be lower.", "In r²SCAN+rVV10, a gap as narrow as this crystal's is often half the real one, or less."], "on_the_method": {"known_error": "None applies, since it gives no value."}}, "run_times": {"this_property": ["The learned potential PET-OMat, first guess at the structure, which DFT may not use (5 atoms): 13 s on 4 vCPUs (AMD EPYC).", "The learned potential PET-OMat, screening and relaxations of candidate slabs, 3 runs (at most 128 atoms): from 46 s (1 face) to 2.8 min (14 faces) on 16 vCPUs (AMD EPYC), summing to 4.3 min.", "r²SCAN+rVV10 relaxation in a fixed cell (10 atoms, 36 k-points, cell with vacuum, 5 steps): 14 s on 4 vCPUs (AMD EPYC).", "r²SCAN+rVV10 relaxation in a fixed cell, 3 runs (cell with vacuum): from 9 s (15 atoms, 36 k-points, 2 steps) to 1.9 min (30 atoms, 12 k-points, 19 steps) on 16 vCPUs (AMD EPYC), summing to 3.3 min.", "r²SCAN+rVV10 single point, 6 runs: from 7 s (10 atoms, 25 k-points, cell with vacuum) to 23 s (5 atoms, 272 k-points) on 4 vCPUs (AMD EPYC), summing to 82 s.", "r²SCAN+rVV10 single point, 2 runs (30 atoms, cell with vacuum): 25 s (24 k-points) and 27 s (16 k-points) on 16 vCPUs (AMD EPYC).", "r²SCAN+rVV10 single point with band energies (15 atoms, 64 k-points, bands at 16 k-points, cell with vacuum): 10 s on 16 vCPUs (AMD EPYC).", "r²SCAN+rVV10 single point with band energies, 2 runs (5 atoms, bands at 1 k-point): 6 s (121 k-points) and 7 s (169 k-points) on 4 vCPUs (AMD EPYC).", "HSE06 single point with band energies, 3 runs (5 atoms, 121 k-points, bands at 3 k-points): 15 to 20 s each on 16 vCPUs, summing to 51 s.", "HSE06 single point (10 atoms, 25 k-points, cell with vacuum): 34 s on 16 vCPUs (AMD EPYC).", "Together these used 2.8 vCPU-hours.", "These runs were for 3 cuts of its faces together."]}}